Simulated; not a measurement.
{"formula": "Zn3ScAlO6", "space_group": "R3m", "property": "Bader charges", "method": {"name": "r²SCAN, with Bader's analysis of the density", "program": "our DFT code", "known_error": "In our tests on over 100 crystals, our DFT code's and VASP's mean charges of an element differed by 0.01 e in the median, and by about 0.3 e at most, in perchlorates, where our DFT code's match a calculation with all the electrons."}, "notes": ["Sites are numbered by element in the order of the structure's list, and are given only where an element's atoms differ by 0.05 e or more.", "A Bader charge is not an oxidation state: in a salt it's usually smaller, and in an alloy it also counts how the atoms share the space.", "Our own script averages the atoms' charges, and gives any maximum of the density on a bond between two like atoms of a non-metal or metalloid to those atoms.", "The remaining notes are on the crystal's structure and ground state.", "The gap in r²SCAN is typically 20 to 30% too narrow, by our tests."], "values": {"mean_charges_e": {"Zn": 1.3, "Sc": 2.1, "Al": 2.58, "O": -1.43}, "charges_of_unlike_sites_e": {"O1": -1.71, "O2": -1.29, "O3": -1.42, "O4": -1.42, "O5": -1.38, "O6": -1.38}, "mean_basin_volumes_Å3": {"Zn": 10.2, "Sc": 8.4, "Al": 3.5, "O": 13.4}}, "structure": {"cell": {"a": 3.216, "c": 41.128}, "sites": [["Zn", "3a", 0, 0, 0], ["Zn", "3a", 0, 0, 0.1242], ["Zn", "3a", 0, 0, 0.5213], ["Sc", "3a", 0, 0, 0.2607], ["Al", "3a", 0, 0, 0.3954], ["O", "3a", 0, 0, 0.0621], ["O", "3a", 0, 0, 0.172], ["O", "3a", 0, 0, 0.3495], ["O", "3a", 0, 0, 0.4413], ["O", "3a", 0, 0, 0.5689], ["O", "3a", 0, 0, 0.9525]], "relaxed_in": "r²SCAN", "starting_structure": "a calculated one, made by putting other elements into a structure from the Materials Project or the Crystallography Open Database and relaxing it with the learned potential PET-OMat"}, "ground_state": {"method": "r²SCAN", "program": "our DFT code", "energy_above_hull_meV_per_atom": 38, "magnetic_order": "none"}, "run_times": {"this_property": ["Our DFT code, r²SCAN single point with Bader charges (11 atoms, 361 k-points): 25 s on 4 vCPUs (AMD EPYC)."]}}